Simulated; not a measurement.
{"formula": "MgHf3Fe8", "space_group": "R3m", "property": "electric field gradients and quadrupole couplings", "method": {"name": "r²SCAN", "program": "dft", "known_error": "In our tests on 74 crystals, none a known magnet or with a U, 83 quadrupole couplings lay typically 10% from the measured ones, but small ones can be far off, and in four salts with nearly degenerate d orbitals Fe's Mössbauer splittings were mostly 1.6 to 3 times too large."}, "notes": ["The gradients are for atoms at rest. Vzz is the tensor's principal value of largest size. A coupling is the size of eQVzz/h, for the isotope's tabulated quadrupole moment Q (Stone, IAEA, INDC(NDS)-0833, 2021). A site's number counts its element's sites in the structure's order.", "Spin–orbit coupling is left out, which can move the gradients at and beside Hf. In our tests it moved some heavy elements' by next to nothing, and Bi's in Bi₂Se₃ by over half.", "The gradients are those of the magnetic state, whose order, uneven filling of the orbitals or slight distortion can give a site a gradient or an asymmetry that the structure's symmetry forbids. Where it makes a site's atoms differ, the largest is given. An NQR line leaves out the hyperfine field of that order, which would split it.", "The remaining notes are on the crystal's structure and ground state.", "r²SCAN puts the magnetic metals Cr, Fe and Co too low in energy beside many of their compounds, so one that has been made can seem unstable, most of all where that element is among its competing phases.", "r²SCAN can give a metal moments that are too large, or that the real one lacks, and can choose the wrong order."], "caution": "Some of these results are doubtful; see the notes after them.", "structure": {"cell": {"a": 4.947, "c": 24.242}, "sites": [["Mg", "3a", 0, 0, 0], ["Hf", "3a", 0, 0, 0.1234], ["Hf", "3a", 0, 0, 0.5008], ["Hf", "3a", 0, 0, 0.6273], ["Fe", "3a", 0, 0, 0.3134], ["Fe", "3a", 0, 0, 0.8135], ["Fe", "9b", 0.1658, 0.8342, 0.3969], ["Fe", "9b", 0.167, 0.833, 0.8964]], "relaxed_in": "r²SCAN", "starting_structure": "a calculated one from the Alexandria database"}, "values": {"sites": {"Mg": {"Vzz_1e21_V_per_m2": 0.03}, "Hf1": {"Vzz_1e21_V_per_m2": 4.82, "asymmetry": 0.0, "isotope": "177Hf", "quadrupole_coupling_size_MHz": 393, "highest_NQR_line_MHz": 84.2}, "Hf2": {"Vzz_1e21_V_per_m2": -1.48, "asymmetry": 0.0, "isotope": "177Hf", "quadrupole_coupling_size_MHz": 121, "highest_NQR_line_MHz": 25.9}, "Hf3": {"Vzz_1e21_V_per_m2": -3.17, "asymmetry": 0.0, "isotope": "177Hf", "quadrupole_coupling_size_MHz": 258, "highest_NQR_line_MHz": 55.3}, "Fe1": {"Vzz_1e21_V_per_m2": -6.7, "asymmetry": 0.0}, "Fe2": {"Vzz_1e21_V_per_m2": -5.85, "asymmetry": 0.0}, "Fe3": {"Vzz_1e21_V_per_m2": -6.04, "asymmetry": 0.23}, "Fe4": {"Vzz_1e21_V_per_m2": -6.02, "asymmetry": 0.15}}}, "ground_state": {"method": "r²SCAN", "program": "dft", "energy_above_hull_meV_per_atom": 43, "magnetic_order": "ferrimagnetic"}, "notes_on_the_results": {"notes": ["At Hf1, Hf2, Hf3, Fe1, Fe2, Fe3 and Fe4, a coarser mesh of k-points may change the gradient by up to a quarter, or by 0.04 × 10²¹ V/m² where it is small.", "At Mg the asymmetry comes out as 0.00, with Vzz along c (towards a neighbouring Hf), and 25Mg's coupling and highest NQR line as 0.16 and 0.048 MHz. Only Vzz is given as a value, and it shows only that the gradient is near zero, since in a metal so small a one may be mostly the k-mesh's noise."]}, "run_times": {"this_property": ["r²SCAN single point with electric field gradients, 2 runs (12 atoms, spin-polarised): 61 s (500 k-points) and 2.0 min (1,323 k-points) on 16 vCPUs (AMD EPYC)."]}}